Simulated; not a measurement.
{"formula": "Cu2MnGeTe4", "space_group": "I-42m", "property": "electronic permittivity and Born charges", "method": {"name": "HSE06 perturbation theory, with the ions held, on the structure from r²SCAN+rVV10, in its magnetic order and averaged over that order's domains", "program": "dft", "known_error": "In our tests of HSE06 on 15 magnetic insulators, beside four in which it gave no value or didn't finish, the electronic permittivity was typically 6% from the measured one, and no crystal's mean error was much over 10%, except in two compounds of Eu, whose values were 20 and 51% too high."}, "notes": ["The indices and the reflectance, at normal incidence, hold well below the gap and above the vibrations, and the polarisability is by Clausius and Mossotti's relation. A single permittivity is a mean over directions, and the single index and the reflectance follow from the mean electronic permittivity. The principal indices are listed lowest first, and the birefringence is their spread.", "Tensors have x along a and y in the plane of a and b, and a Born tensor is that of the atom at its site's listed position, with a row for each direction of the field.", "The structure's stability wasn't tested in HSE06.", "The remaining notes are on the crystal's structure and ground state.", "The ground state's band edges weren't searched for again with spin–orbit coupling, so its gap with that may be too wide. The ground state's two gaps alone don't show whether spin–orbit coupling has inverted the bands.", "r²SCAN+rVV10 can choose the wrong magnetic order, or give one to a crystal that really has none."], "caution": "Some of these results are doubtful; see the notes after them.", "structure": {"cell": {"a": 6.079, "c": 11.873}, "sites": [["Cu", "4d", 0, 0.5, 0.25], ["Mn", "2a", 0, 0, 0], ["Ge", "2b", 0, 0, 0.5], ["Te", "8i", 0.2433, 0.2433, 0.3658]], "relaxed_in": "r²SCAN+rVV10", "starting_structure": "a calculated one from the Materials Project"}, "values": {"electronic_permittivity": 10.3, "refractive_index": 3.21, "principal_refractive_indices": [3.142, 3.142, 3.328], "birefringence": 0.186, "reflectance_below_the_gap": 0.275, "electronic_polarisability_Å3_per_formula_unit": 39.6, "electronic_permittivity_tensor": [[9.87, 0, 0], [0, 9.87, 0], [0, 0, 11.1]], "born_charges_e": [{"site": "Cu", "mean": 0.72, "tensor": [[0.79, -0.2, 0], [0.2, 0.79, 0], [0, 0, 0.58]]}, {"site": "Mn", "mean": 1.91, "tensor": [[2.13, 0, 0], [0, 2.13, 0], [0, 0, 1.46]]}, {"site": "Ge", "mean": 2.28, "tensor": [[2.19, 0, 0], [0, 2.19, 0], [0, 0, 2.44]]}, {"site": "Te", "mean": -1.41, "tensor": [[-1.47, -0.48, -0.45], [-0.48, -1.47, -0.45], [-0.13, -0.13, -1.27]]}]}, "ground_state": {"method": "r²SCAN+rVV10", "program": "dft", "energy_above_hull_meV_per_atom": 26, "magnetic_order": "antiferromagnetic"}, "notes_on_the_results": {"notes": ["Those differ slightly, which adds to the error of any difference between the runs, and can by itself fail a check.", "The field's first k-mesh was too coarse, so HSE06's response is from a finer one.", "Where the gap without exact exchange is narrow or closed, as it is here, HSE06's electronic permittivity can be far off.", "Spin–orbit coupling may invert the bands, and these values, which leave it out, could then be far off.", "The remaining notes are on the crystal's structure and ground state.", "Calculated moments can open a gap as narrow as this crystal's in one that is really a metal, as r²SCAN's do in TaSe₂, though a real gap may also be wider."]}, "run_times": {"this_property": ["HSE06 single point (16 atoms, 25 k-points, spin-polarised): 47 s on 16 vCPUs (AMD EPYC).", "HSE06 DFPT permittivity and Born charges with their ground state (16 atoms, 25 k-points, spin-polarised): 79 min on 32 vCPUs (AMD EPYC).", "PBEsol+U single point, 4 runs (16 atoms, spin-polarised): from 14 s (15 k-points, light settings) to 25 s (24 k-points) on 4 vCPUs (AMD EPYC), summing to 77 s.", "PBEsol+U single point (16 atoms, 240 k-points, spin-polarised): 51 s on 16 vCPUs (AMD EPYC).", "PBEsol+U search for the lowest filling of the orbitals, 2 runs (16 atoms, 9 k-points, spin-polarised, light settings): 16 to 42 s each on 4 vCPUs (AMD EPYC).", "PBEsol+U single point with band energies, 3 runs (16 atoms, 240 k-points, spin-polarised): from 48 s (bands at 5 k-points) to 88 s (bands at 154 k-points) on 16 vCPUs (AMD EPYC), summing to 3.1 min.", "HSE06 DFPT permittivity and Born charges with their ground state (16 atoms, 81 k-points, further k-points of its own for the field's response, spin-polarised): 5.2 h on 32 vCPUs (AMD EPYC).", "Together these used 209 vCPU-hours."]}}